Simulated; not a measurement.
{"formula": "Ti4O7", "space_group": "P1", "property": "effective masses", "method": {"name": "r²SCAN+U without spin–orbit coupling or phonons, as the bare bands' conductivity masses, averaged over each edge's carriers at 300 K", "program": "The DFT code and BoltzTraP2 26.3.1"}, "notes": ["A carrier's mass is the harmonic mean over directions.", "The distance to the next band is the least at one k-point, among the states within 0.1 eV of the edge.", "A density-of-states mass is that of one band with both spins which would hold as many carriers.", "The moments are held in their order, which a real crystal may have lost at 300 K. Another order, even of nearly the same energy, can halve or double a heavy mass.", "Values are capped at 50 mₑ. A heavier mass is only rough, and the interpolation's noise can make it far too light.", "These masses can depend strongly on the U, and with the same U two codes differed by a quarter in one of our tests. Real carriers in such a crystal may hop as small polarons, which are left out.", "Coordinates of k are in the reciprocal axes of the conventional cell.", "The remaining notes are on the crystal's structure and ground state.", "r²SCAN+U can choose the wrong magnetic order, or give one to a crystal that really has none.", "A U can give moments to a compound with one d electron that really has none, as it does the metal SrVO₃, and VO₂, whose ions really pair.", "With a U, an order of the d orbitals can distort a crystal far more than it really does."], "caution": "Some of these results are doubtful; see the notes after them.", "values": {"electron_mass_mₑ": 9.3, "electron_masses_by_direction_mₑ": {"at 9° from b": 4.7, "at 23° from the normal to the bc plane": 15, "at 15° from the normal to the ab plane": 26}, "electron_density_of_states_mass_mₑ": 5.1, "effective_density_of_conduction_states_at_300_K_per_cm3": 2.9e+20, "conduction_bottom_at": "zone-boundary point k = (−0.5, 0.5, 0.5)", "distance_to_the_next_conduction_band_of_its_spin_eV": 0.02, "distance_to_the_conduction_bottom_of_the_other_spin_eV": 0.05, "hole_mass_mₑ": 39, "hole_masses_by_direction_mₑ": {"at 26° from the normal to the ac plane": 29, "at 16° from [10−1]": 37, "at 24° from [1−11]": "over 50"}, "hole_density_of_states_mass_mₑ": 12, "effective_density_of_valence_states_at_300_K_per_cm3": 1.1e+21, "valence_top_at": "zone-boundary point k = (0, 0, 0.5)", "distance_to_the_next_valence_band_of_its_spin_eV": 0.01, "distance_to_the_valence_top_of_the_other_spin_eV": 0.02}, "structure": {"cell": {"a": 5.661, "b": 7.13, "c": 12.527, "alpha": 94.59, "beta": 95.23, "gamma": 108.78}, "sites": [["Ti", "1a", 0, 0, 0], ["Ti", "1a", 0.0003, 0.5053, 0.5045], ["Ti", "1a", 0.014, 0.0053, 0.5047], ["Ti", "1a", 0.017, 0.5071, 0.0072], ["Ti", "1a", 0.3769, 0.3905, 0.4007], ["Ti", "1a", 0.3848, 0.8895, 0.9011], ["Ti", "1a", 0.3897, 0.8901, 0.4019], ["Ti", "1a", 0.3955, 0.3942, 0.9036], ["Ti", "1a", 0.475, 0.7848, 0.1389], ["Ti", "1a", 0.4785, 0.2968, 0.6395], ["Ti", "1a", 0.481, 0.7945, 0.6367], ["Ti", "1a", 0.482, 0.2801, 0.1382], ["Ti", "1a", 0.911, 0.5987, 0.2697], ["Ti", "1a", 0.9153, 0.5959, 0.7664], ["Ti", "1a", 0.9179, 0.1028, 0.774], ["Ti", "1a", 0.9216, 0.0996, 0.2678], ["O", "1a", 0.0156, 0.3893, 0.3458], ["O", "1a", 0.0254, 0.8812, 0.8465], ["O", "1a", 0.1057, 0.6492, 0.6449], ["O", "1a", 0.1174, 0.1462, 0.1417], ["O", "1a", 0.1652, 0.3014, 0.5352], ["O", "1a", 0.1823, 0.8084, 0.0395], ["O", "1a", 0.218, 0.5847, 0.8691], ["O", "1a", 0.2244, 0.0835, 0.3682], ["O", "1a", 0.2894, 0.246, 0.7664], ["O", "1a", 0.2906, 0.7438, 0.2628], ["O", "1a", 0.3626, 0.006, 0.5613], ["O", "1a", 0.3746, 0.5109, 0.0642], ["O", "1a", 0.3956, 0.6626, 0.477], ["O", "1a", 0.4086, 0.1676, 0.9814], ["O", "1a", 0.5405, 0.4318, 0.2763], ["O", "1a", 0.5635, 0.9524, 0.7847], ["O", "1a", 0.5844, 0.077, 0.1841], ["O", "1a", 0.607, 0.5942, 0.6935], ["O", "1a", 0.6665, 0.3852, 0.508], ["O", "1a", 0.6694, 0.878, 0.0082], ["O", "1a", 0.73, 0.5163, 0.9025], ["O", "1a", 0.7341, 0.0125, 0.4023], ["O", "1a", 0.7888, 0.8026, 0.2152], ["O", "1a", 0.8081, 0.3199, 0.7234], ["O", "1a", 0.8262, 0.4403, 0.1211], ["O", "1a", 0.848, 0.9603, 0.6203], ["O", "1a", 0.9877, 0.7378, 0.4309], ["O", "1a", 0.9971, 0.2342, 0.9312]], "relaxed_in": "r²SCAN+U (U = 1.4 eV on Ti)", "starting_structure": "a calculated one from the Alexandria database"}, "ground_state": {"method": "r²SCAN+U", "program": "dft", "energy_above_hull_meV_per_atom": 4, "magnetic_order": "ferrimagnetic", "kind_of_order_is_decided_in_this_method": false}, "notes_on_the_results": {"notes": ["Holes, whose edge lies at the zone-boundary point k = (0, 0, 0.5): 29.1 mₑ at 26° from the normal to the ac plane, 36.8 at 16° from [10−1] and 64 at 24° from [1−11], with a harmonic mean of 38.9. Their density-of-states mass, that of one band with both spins which would hold as many carriers as all their valleys do, is 12.4 mₑ. At the edge's own wavevector, the next band of its spin lies 0.25 eV lower. Among the states within 0.1 eV of the edge, that vertical distance falls to about 0.01 eV. The other spin's edge lies about 0.02 eV lower.", "The gap of these bands, 0.63 eV, is well under HSE06's, 1.21, but HSE06 can overstate the gaps of such compounds, so either may be the nearer.", "The remaining notes are on the crystal's structure and ground state.", "The crystal's relaxation began in space group P-1 with 44 atoms in the primitive cell, and didn't keep that symmetry.", "Learned potentials relaxed some other structures of this formula and put them higher, and DFT didn't calculate them, so one may still be lower.", "Against the structure on which the magnetic orders were first compared, the lowest one's relaxation shifts atoms by up to 0.10 Å."], "on_the_method": {"known_error": "We have no test on magnets or on bands as narrow as its electrons' and holes', whose masses depend strongly on the functional and the U, and whose real carriers often hop as small polarons."}}, "run_times": {"this_property": ["r²SCAN+U single point with band energies, 4 runs (44 atoms, 100 k-points, spin-polarised): from 2.6 min (bands at 62 k-points) to 7.8 min (bands at 320 k-points) on 16 vCPUs (AMD EPYC), summing to 24 min.", "BoltzTraP2, band interpolation and Boltzmann transport (44 atoms, 26 bands, 319 irreducible k-points): 10 s on 4 vCPUs (AMD EPYC).", "Together these used 6.3 vCPU-hours."]}}